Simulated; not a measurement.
{"defect": "interstitial C", "place": "1.0 Å into the amorphous SiO₂ from interface 2, 4H-SiC(1-100) under SiO₂", "stack": "SiO₂ on 4H-SiC(1-100)", "series": ["interstitial C in a stack of SiO₂ on 4H-SiC(1-100), by its depth at interface 2, 4H-SiC(1-100) under SiO₂"], "model": "The clean cell has 265 atoms and is 12.3 × 10.1 Å in the plane. It repeats 13 Å of 4H-SiC and 12 Å of amorphous SiO₂, with no vacuum. In the plane the 4H-SiC has r²SCAN's lattice constant (a = 3.078 Å). The film is one small, fully bonded network of about 2.2 g/cm³, which stands in for the glass. Interface 1 has seven Si–O, four C–Si and three C–O bonds to the film. Interface 2 has seven Si–O, five C–Si and two C–O bonds to the film. The cell is one of 48 networks that were annealed by switching bonds under a model of springs, with four H atoms on chosen sorts of site. The learned potential PET-MAD relaxed the lowest, and r²SCAN chose among eight for a low energy, a clean gap, a small field in the channel and a usual density. The cell was aged until 47 anneals and pushes with PET-MAD proposed nothing that r²SCAN put 0.01 eV lower. r²SCAN then relaxed its atoms and its period. A real interface has many local structures, and this is only one.", "method": "Plane-wave PAW DFT in our DFT code, with waves that fade out about a cutoff of 510 eV and end at 561, the one k-point (¼, ¼, ¼) and 0.01 eV of Gaussian smearing. The meta-GGA r²SCAN and the screened hybrid HSE06 each relaxed all the atoms, at a fixed lattice. The learned potential PET-MAD, which knows no charge, relaxed 78 starts near this site and proposed 26 forms. Rough neutral single points, and then the relaxed states' orbitals, suggested which charges could be stable with the Fermi level between about -1.6 and 4.7 eV on HSE06's scale below. No charge past ±4 was tried, nor past ±2 in a cell that differs from the clean one only by an O atom or an added H. r²SCAN relaxed the likeliest forms, and some that were built by rule, with the charge +2, +1, 0, −1, −2, −3 or −4. In each charge that it held, it also relaxed any new form among the lowest two that another learned potential found from those forms and 32 or more distortions. That search had two rounds, whose starts and forms are counted together, repeats included. The second had more and other distortions, and handed up to twice as many forms to r²SCAN. HSE06 relaxed the lowest of them and further starts, with the charge +2, +1, 0, −1 or −2. Each charge's lowest state was then solved again, in every functional, with a free spin and a search for lower electronic states. A charge counts only if it stays at the defect. Its periodic images are removed by this study's own solution of Komsa and Pasquarello's model, with a Gaussian charge and a fitted dipole between layers of calculated permittivity, lined up at the far atoms. As a check, HSE06 relaxed each state again in a cell of twice the area, without that search. A layer's band edges are calculated apart, in the same functional on a k-mesh, and lined up by the potential at its inner atoms. They are the bulk material's, and lack a thin layer's confinement, though a monolayer's are those of the lone sheet. A crystal's have r²SCAN's shift from spin–orbit coupling, which nothing else has, and a glass's lie in the tails of its bands. No energy has vibrations or temperature.", "known_errors": "Against 10 measured levels of dangling bonds at Si and SiC under SiO₂, HSE06 was 0.58 eV off on average (28% of the gap). That failed our check, as it did no better between like cases than predicting no change. On Si its +1/0 levels were on average 0.31 eV too low (28%), and its 0/−1 levels 0.13 eV too high (12%). On SiC those of a C adatom over a second-layer C, which may not be the measured centre, were 2.01 eV too high (62%). On the hollow site, which was tried afterwards, its +1/0 level was 0.43 eV too low (13%), and its 0/−1 level 0.92 eV too high (28%). Against 46 measured levels of main-group defects in bulk crystals, placed in the middle of such stacks' channels, HSE06 gave a value for 43, and was 0.13 eV off on average (7% of the gap). That missed our marks, but beat predicting no change between like cases. Against 24 measured levels of transition metals placed likewise, HSE06 was 0.18 eV off on average (13% of the gap). That passed our check. Against 9 measured levels in insulators, which are less surely assigned, HSE06 gave a value for 7, and was 0.54 eV off on average (8% of the insulator's calculated gap), mostly too low. That missed our marks, but beat predicting no change between like cases. Against 36 measured valence offsets at insulators, HSE06 was 0.73 eV off on average (36% of their size), mostly too low. That missed our marks, but beat predicting no change between like cases. HSE06's isotropic hyperfine couplings were a median of 22% from 9 measured ones. That missed our marks, but beat predicting no change between like cases. A 4×4 k-mesh moved r²SCAN's formation energies of seven defects by up to 0.03 eV (about 1%) in a stack on Si that is 12 Å wide, and a Si vacancy's by 0.18 eV (about 5%) in one of 11 Å. The search for forms had one round unless the method says two, and it can miss a lower one, above all in a glass. After one round, a harder search put some charge over 0.1 eV lower in r²SCAN in 18 of 70 random defects, by 0.55 eV on average (19% of those formation energies) and up to 1.3. After two, a third round did so in 8 of 50 others, by 0.47 eV on average (23% of those formation energies) and up to 1.0. A state with fewer than two unpaired electrons had our DFT code's light search for lower electronic states, and its standard one lowered none of 180 such states. In 139 defects, VASP's r²SCAN levels on the same structures differed by 0.02 eV on average (0.8% of the first layer's HSE06 gap).", "notes": ["In HSE06 these atoms have left their sites in the clean stack, by up to 2.2 Å: in charge 0, O252. The energies and levels of such a charge include that rearrangement.", "In HSE06's charge 0 the added atom has pushed one of the stack's own over 2 Å away. The place given is the added atom's, and the trap may lie several Å from it.", "A cell of twice the area moves HSE06's energy of charge 0 by +0.15 eV and −2 by +0.38 eV, so the values aren't converged to better than that.", "The defect may have further levels in its own layer's wider gap, since a charge whose orbital lies in the bands of 4H-SiC can't be kept on it here.", "In charge +2 it lies 0.3 Å into the 4H-SiC from interface 2, 4H-SiC(1-100) under SiO₂.", "In charge −2 it lies 0.4 Å into the 4H-SiC from interface 2, 4H-SiC(1-100) under SiO₂.", "At a level outside the gap of 4H-SiC, one of the two charges would in time give its carrier to those bands. It stays at the defect here, since this thin cell's gap is wider or its own atoms hold it."], "conventions": "Edges, levels and orbitals count from each functional's own valence edge of 4H-SiC, where that layer comes nearest to the defect. A formation energy has the Fermi level there, and exchanges atoms with graphite. A solid element has its r²SCAN structure, a dense k-mesh, and no spin unless it's Cr, Mn, Fe, Co or Ni. Atoms keep their numbers in the clean stack. The near atoms' places count from the defect's centre, with z across the layers. Each is at its periodic image nearest that, so a bond may cross the cell's edge. An IAO charge is an atom's charge in our DFT code's intrinsic atomic orbitals. A distortion includes any shift of whole layers against each other, which so small a cell can exaggerate.", "band_edges_eV": {"TASK": {"4H-SiC": {"valence": 0.0, "conduction": 2.96}, "amorphous SiO₂": {"valence": -2.27, "conduction": 6.22}}, "r²SCAN": {"4H-SiC": {"valence": 0.0, "conduction": 2.6}, "amorphous SiO₂": {"valence": -2.05, "conduction": 4.31}}, "G₀W₀ from HSE06, in the bulk crystal, on HSE06's scale, with no like correction to the defect's levels": {"known_error": "G₀W₀'s edges aren't shown to be better than the hybrids'. It has no vertex terms or vibrations, its gap of Si is 1.41 eV, or 26% over the 1.12 measured at room temperature, and a start from r²SCAN made seven crystals' gaps 6 to 15% narrower.", "4H-SiC": {"valence": -0.68, "conduction": 3.01}}}, "lowest held charges as the Fermi level rises through the gap of 4H-SiC": {"TASK": ["+2", "0"], "r²SCAN": ["0"]}, "charge_transition_levels": [{"charges": "+2/+1", "eV": {"TASK": 0.2, "r²SCAN": 0.01}, "against 4H-SiC": {"in the gap": ["HSE06", "HISS", "TASK", "r²SCAN"]}}, {"charges": "+2/0", "eV": {"TASK": 0.02, "r²SCAN": -0.15}, "against 4H-SiC": {"in the gap": ["HSE06", "HISS", "TASK"], "under the valence edge": ["r²SCAN"]}}, {"charges": "+1/0", "eV": {"TASK": -0.16, "r²SCAN": -0.31}, "against 4H-SiC": {"in the gap": ["HSE06", "HISS"], "under the valence edge": ["TASK", "r²SCAN"]}}, {"charges": "0/−1", "eV": {"TASK": 3.79, "r²SCAN": 3.47}, "against 4H-SiC": {"over the conduction edge": ["HSE06", "HISS", "TASK", "r²SCAN"]}}, {"charges": "0/−2", "eV": {"TASK": 3.54, "r²SCAN": 3.33}, "against 4H-SiC": {"over the conduction edge": ["HSE06", "HISS", "TASK", "r²SCAN"]}}, {"charges": "−1/−2", "eV": {"TASK": 3.28, "r²SCAN": 3.2}, "against 4H-SiC": {"over the conduction edge": ["HSE06", "HISS", "TASK", "r²SCAN"]}}], "U = E(q+1) + E(q−1) − 2E(q), in eV, by q": {"+1": {"TASK": -0.36, "r²SCAN": -0.32}, "0": {"TASK": 3.95, "r²SCAN": 3.78}, "−1": {"TASK": -0.51, "r²SCAN": -0.28}}, "charge_states": [{"charge": "+2", "formation_energy_eV": {"r²SCAN": 1.39}, "higher_forms_without_the_electronic_search": {"r²SCAN": [{"eV_higher": 0.23, "net_spin_moment_mu_B": 0, "new_bonds_angstrom": {"C6–C266": 1.33, "H164–Si168": 1.77, "O234–C266": 1.14}, "broken_bonds_angstrom": {"C6–O234": 2.47, "Si168–O234": 2.7}}, {"eV_higher": 0.76, "net_spin_moment_mu_B": 0, "new_bonds_angstrom": {"C6–C266": 1.41, "O234–C266": 1.25, "O248–C266": 1.52}, "broken_bonds_angstrom": {"C6–O234": 2.4}}]}}, {"charge": "+1", "formation_energy_eV": {"r²SCAN": 1.4}, "higher_forms_without_the_electronic_search": {"r²SCAN": [{"eV_higher": 0.68, "net_spin_moment_mu_B": 1, "new_bonds_angstrom": {"C6–C266": 1.35, "O234–C266": 1.26}, "broken_bonds_angstrom": {"C6–O234": 2.52}}, {"eV_higher": 0.77, "net_spin_moment_mu_B": 1, "new_bonds_angstrom": {"C6–C266": 1.34, "Si18–C266": 1.82, "Si23–C266": 1.88}, "broken_bonds_angstrom": {"C6–Si18": 2.86, "C6–Si23": 2.57}}]}}, {"charge": "0", "formation_energy_eV": {"r²SCAN": 1.09}, "higher_forms_without_the_electronic_search": {"r²SCAN": [{"eV_higher": 0.84, "net_spin_moment_mu_B": 0, "new_bonds_angstrom": {"C6–C266": 1.49, "Si168–C266": 1.93, "O234–C266": 1.22}, "broken_bonds_angstrom": {"C6–O234": 2.36, "Si168–O234": 2.67}}, {"eV_higher": 1.23, "net_spin_moment_mu_B": 0, "new_bonds_angstrom": {"C6–C266": 1.45, "O234–C266": 1.31}, "broken_bonds_angstrom": {"C6–O234": 2.38}}, {"eV_higher": 1.47, "net_spin_moment_mu_B": 0, "new_bonds_angstrom": {"C6–C266": 1.4, "Si23–C266": 1.9, "O234–C266": 1.32}, "broken_bonds_angstrom": {"C6–O234": 2.34}}, {"eV_higher": 1.54, "net_spin_moment_mu_B": 0, "new_bonds_angstrom": {"C6–C266": 1.34, "Si18–C266": 1.79, "Si23–C266": 1.81}, "broken_bonds_angstrom": {"C6–Si18": 2.74, "C6–Si23": 2.66}}, {"eV_higher": 1.64, "net_spin_moment_mu_B": 0, "new_bonds_angstrom": {"C6–C266": 1.47, "Si168–C266": 1.92, "Si193–O234": 1.95, "O234–C266": 1.26}, "broken_bonds_angstrom": {"C6–O234": 2.41, "Si168–O234": 2.33}}]}}, {"charge": "−1", "formation_energy_eV": {"r²SCAN": 4.56}, "higher_forms_without_the_electronic_search": {"r²SCAN": [{"eV_higher": 0.23, "net_spin_moment_mu_B": 1, "new_bonds_angstrom": {"C6–C266": 1.5, "Si182–C266": 2.15, "O234–C266": 1.39}, "broken_bonds_angstrom": {"C6–O234": 2.43}}, {"eV_higher": 0.53, "net_spin_moment_mu_B": 1, "new_bonds_angstrom": {"Si4–C266": 1.79, "C6–C266": 1.41, "O234–C266": 1.41}, "broken_bonds_angstrom": {"Si4–C6": 2.34, "C6–O234": 2.44}}, {"eV_higher": 0.61, "net_spin_moment_mu_B": 1, "new_bonds_angstrom": {"C6–C266": 1.52, "Si168–C266": 1.84, "Si193–O234": 1.79, "O234–C266": 1.37}, "broken_bonds_angstrom": {"C6–O234": 2.5}}, {"eV_higher": 0.77, "net_spin_moment_mu_B": 1, "new_bonds_angstrom": {"C6–C266": 1.29, "Si18–C266": 1.82, "Si23–C266": 1.82, "Si175–O234": 1.78}, "broken_bonds_angstrom": {"C6–Si18": 2.74, "C6–Si23": 2.6, "C6–O234": 2.43}}, {"eV_higher": 0.82, "net_spin_moment_mu_B": 1, "new_bonds_angstrom": {"Si4–C266": 1.76, "C6–C266": 1.29, "Si175–O234": 1.78}, "broken_bonds_angstrom": {"Si4–C6": 2.68, "C6–O234": 3.12}}]}}, {"charge": "−2", "formation_energy_eV": {"r²SCAN": 7.76}, "higher_forms_without_the_electronic_search": {"r²SCAN": [{"eV_higher": 0.15, "net_spin_moment_mu_B": 0, "new_bonds_angstrom": {"Si4–C266": 1.79, "C6–C266": 1.37, "Si168–C266": 2.03, "Si175–O234": 1.73}, "broken_bonds_angstrom": {"Si4–C6": 2.56, "C6–O234": 3.06}}, {"eV_higher": 0.2, "net_spin_moment_mu_B": 0, "new_bonds_angstrom": {"Si4–C266": 1.89, "C6–Si168": 1.82, "C6–C266": 1.52, "Si18–C266": 1.9, "Si23–C266": 1.86, "Si175–O234": 1.85}, "broken_bonds_angstrom": {"Si4–C6": 2.72, "C6–Si18": 3.0, "C6–Si23": 2.64, "Si168–O234": 2.74}}, {"eV_higher": 0.26, "net_spin_moment_mu_B": 0, "new_bonds_angstrom": {"Si4–C266": 1.83, "C6–C266": 1.36, "Si7–O252": 1.63, "Si168–C266": 1.9, "Si175–O234": 1.71}, "broken_bonds_angstrom": {"Si4–C6": 2.56, "C6–O234": 3.4, "Si7–C8": 2.52, "Si168–O252": 2.41}}, {"eV_higher": 0.29, "net_spin_moment_mu_B": 0, "new_bonds_angstrom": {"C6–C266": 1.52, "Si168–C266": 1.82, "Si175–O234": 1.85, "O234–C266": 1.38}, "broken_bonds_angstrom": {"C6–O234": 2.42, "Si168–O234": 2.74}}, {"eV_higher": 0.72, "net_spin_moment_mu_B": 0, "new_bonds_angstrom": {"C6–C266": 1.5, "Si182–C266": 2.0, "O234–C266": 1.44}, "broken_bonds_angstrom": {"C6–O234": 2.43}}, {"eV_higher": 0.92, "net_spin_moment_mu_B": 0, "new_bonds_angstrom": {"C6–C266": 1.56, "Si23–O234": 1.92, "Si168–C266": 1.81, "Si193–O234": 1.78, "O234–C266": 1.51}, "broken_bonds_angstrom": {"C6–O234": 2.34}}]}}], "charges_tried_and_not_held": {"r²SCAN": {"−3": "an electron lay in the stack's own empty states, wholly or in part", "−4": "an electron lay in the stack's own empty states, wholly or in part"}}, "agreement_of_the_functionals": {"formation_energies_of_one_sign": "5 of 5"}, "run_times": ["r²SCAN relaxation in our DFT code, 48 runs (265 to 266 atoms): 40 to 1,046 s each on 16 vCPUs (AMD EPYC, AMD EPYC 9755, Intel Xeon).", "search of the defect's forms with the learned potential PET-MAD, 2 runs (266 atoms): 593 to 713 s each on 16 vCPUs (AMD EPYC).", "r²SCAN single point with a search for lower states in our DFT code, 8 runs (265 to 266 atoms): 95 to 652 s each on 16 vCPUs (AMD EPYC, Intel Xeon).", "r²SCAN rough single points on the proposed forms in our DFT code, 5 runs (266 atoms): 25 to 142 s each on 16 vCPUs (AMD EPYC, Intel Xeon, Intel Xeon 6975P-C).", "relaxations with a learned potential, and not DFT, 10 runs (266 atoms): 7 to 16 s each on one shared H100.", "HSE06 relaxation in our DFT code, 8 runs (265 to 266 atoms): 239 to 1,899 s each on 16 vCPUs (AMD EPYC, Intel Xeon).", "HSE06 single point with a search for lower states in our DFT code (265 atoms): 29 s on one H200.", "HSE06 single point with a search for lower states in our DFT code, 9 runs (266 atoms): 436 to 4,646 s each on 32 vCPUs (AMD EPYC, Intel Xeon).", "HISS single point with a search for lower states in our DFT code, 5 runs (266 atoms): 446 to 1,134 s each on 32 vCPUs (AMD EPYC, Intel Xeon).", "HISS single point with a search for lower states in our DFT code (265 atoms): 60 s on one H100.", "TASK single point with a search for lower states in our DFT code, 6 runs (265 to 266 atoms): 78 to 432 s each on 16 vCPUs (AMD EPYC, Intel Xeon).", "HSE06 relaxation in our DFT code, 2 runs (530 to 531 atoms): 26 to 64 s each on one H100.", "HSE06 relaxation in our DFT code, 3 runs (531 atoms): 698 to 1,036 s each on 32 vCPUs (AMD EPYC).", "HSE06 relaxation in our DFT code (531 atoms): 1,437 s on 60 vCPUs (AMD EPYC)."]}